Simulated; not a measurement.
{"formula": "V4GaC3", "space_group": "P6_3/mmc", "property": "electron–phonon coupling and superconductivity", "method": {"name": "Harmonic phonons and their coupling to the electrons by linear response in r²SCAN, without spin–orbit coupling, and then the isotropic Eliashberg equations, with an assumed μ* of 0.13, the conventional value (arXiv:cond-mat/9604124), which we take at the phonons' root mean square energy", "program": "dft", "known_error": "In our tests on 39 superconductors it gave 0.3 to 5.5 times the measured transition temperature, and typically 1.3 times, on 20 its λ was typically 1.5 times the value inferred from experiment, and a few metals that hardly superconduct, or don't, got transitions of up to 12 K."}, "notes": ["The mesh of phonons stands for a supercell 12 Å wide. The electrons' smearing of 0.4 eV, with which the phonons were calculated, can hide a weak charge-density wave. For the sums over the Fermi surface, the phonons and their coupling were interpolated onto a much denser mesh.", "With an eighth of the points on the mesh for the Fermi surface, λ comes out within 1%. The full mesh's density of states is within 3% of the converged one. The phonons' own mesh wasn't refined. At q = (0, 0, 0.5) and q = (0.5, 0, 0.5) in the reciprocal axes of the cell that is given, where a distortion would double the primitive cell, the phonons are merely interpolated, so an instability there could be missed.", "A transition temperature of zero means that none was found down to 0.1 K."], "structure": {"cell": {"a": 2.916, "c": 22.451}, "sites": [["V", "4e", 0, 0, 0.1557], ["V", "4f", "1/3", "2/3", 0.0549], ["Ga", "2c", "1/3", "2/3", 0.25], ["C", "2a", 0, 0, 0], ["C", "4f", "1/3", "2/3", 0.6088]], "relaxed_in": "r²SCAN", "starting_structure": "a calculated one, made by putting other elements into a structure from the Materials Project or the Crystallography Open Database and relaxing it with the learned potential PET-OMat"}, "values": {"electron_phonon_coupling_lambda": 0.22, "lambda_by_the_element_that_moves": {"V": 0.14, "Ga": 0.03, "C": 0.05}, "three_lowest_branches_share_of_lambda_percent": 7, "most_strongly_coupled_share_of_the_zone_that_gives_half_of_lambda_percent": 25, "superconducting_temperature_K": 0.0, "superconducting_temperature_at_other_mu_star_K": {"0.10": 0, "0.16": 0}, "superconducting_temperature_anisotropic_K": 0.0, "sommerfeld_coefficient_with_phonon_enhancement_mJ_per_K2_per_mol_of_formula_units": 8.8, "states_of_both_spins_at_fermi_level_per_eV_per_atom": 0.38, "plasma_energy_eV": 2.6, "root_mean_square_fermi_speed_1e6_m_per_s": 0.27, "coupling_weighted_logarithmic_mean_phonon_energy_meV": 35, "coupling_weighted_root_mean_square_phonon_energy_meV": 46, "lambda_times_mean_square_phonon_energy_meV2": 470, "phonon_energy_below_which_half_of_lambda_lies_meV": 33, "highest_phonon_energy_meV": 92}, "ground_state": {"method": "r²SCAN", "program": "dft", "energy_above_hull_meV_per_atom": 0, "magnetic_order": "none"}, "run_times": {"this_property": ["r²SCAN single point, 2 runs (16 atoms): 7 s (64 k-points) and 34 s (867 k-points) on 4 vCPUs (Intel Xeon).", "r²SCAN relaxation (16 atoms, 338 k-points, 4 steps): 13 s on 16 vCPUs (Intel Xeon).", "r²SCAN DFPT electron–phonon coupling with its ground state, Boltzmann resistivity and Eliashberg equations (16 atoms, 432 k-points, 16-point q-mesh, 8,192-point fine k- and q-mesh): 60 min on 60 vCPUs (Intel Xeon).", "Together these used 60 vCPU-hours."]}}